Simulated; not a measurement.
{"formula": "Zr2V3Ru", "space_group": "P6_3/mmc", "property": "a calculation that gave no result", "of": {"calculation": "the Raman spectrum"}, "method": {"name": "the Raman spectrum, for the crystal as relaxed in r²SCAN", "program": "dft"}, "notes": ["The remaining notes are on the crystal's structure and ground state.", "A real form can lie above another if it is made at high pressure or temperature. DFT can also misrank two forms, as r²SCAN puts rutile above anatase, and hcp Co above bcc."], "caution": "The crystal's structure or ground state is in some doubt; see the notes after the results.", "structure": {"cell": {"a": 5.286, "c": 8.177}, "sites": [["Zr", "4f", "1/3", "2/3", 0.0597], ["V", "6h", 0.8314, 0.6628, 0.25], ["Ru", "2a", 0, 0, 0]], "relaxed_in": "r²SCAN", "starting_structure": "a calculated one from the Materials Project"}, "ground_state": {"method": "r²SCAN", "program": "dft", "energy_above_hull_meV_per_atom": 11, "magnetic_order": "antiferromagnetic", "kind_of_order_is_decided_in_this_method": false}, "notes_on_the_results": {"notes": ["The electrons, or their response, did not reach self-consistency.", "The remaining notes are on the crystal's structure and ground state.", "The crystal lies 11 meV per atom above another structure of this formula, one built by analogy with a form of Zr₂V₃Fe, in space group R-3m.", "The magnetic order is undecided, since the lowest states are too close to rank with confidence. DFT often gives a metal weak moments that the real one lacks, so this one's may not be real."]}, "run_times": {"this_calculation": ["r²SCAN finite-difference Γ-point phonons with their ground state, with its SCF unconverged, 2 runs (12 atoms, 500 k-points, spin-polarised): 29 to 37 min each on 16 vCPUs (AMD EPYC)."]}}